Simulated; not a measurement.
{"series": "The step along [1-11] on WSi₂(110)", "what_changes": "the terraces' width", "about": "These values are gathered from the members' own records, and the series may have further members that aren't given here. A pair of members is compared in the methods that have both. The methods disagree on it if two put it in opposite orders, each by more than any stated margin, and it's otherwise too close to tell if one is within that margin. Signs are counted likewise. A percentage is null where the mean size is within the margin. Agreement between methods doesn't show that they're right.", "quantities": [{"quantity": "the step's energy, in meV/Å, with its lowest ending and the chemical potentials midway", "methods_and_checks": ["Single points in VASP on PBEsol's structures, each stretched to the method's own bulk lattice, at 0 K and with no reconstruction. The slabs are about 18 Å thick, with 0.3 eV of smearing. The method missed our check against 13 measured step energies: r²SCAN+rVV10 was within 20% on Cu, Ag, Pt and Pb, but far off on TiN(111) and Nb(110). Its dipoles were 28% and 76% under two measured ones."], "members": [{"member": "5.9 Å, on (2 1 -1)", "r²SCAN+rVV10": 86.9, "PBEsol": 97.3, "RPBE": 60.9, "LDA": 100.5}, {"member": "9.8 Å, on (3 2 -1)", "r²SCAN+rVV10": 85.7, "PBEsol": 97.1, "RPBE": 59.9, "LDA": 100.9}, {"member": "13.7 Å, on (4 3 -1)", "r²SCAN+rVV10": 89.1, "PBEsol": 100.5, "RPBE": 63.0, "LDA": 104.4}], "agreement": {"margin": 3.0, "all methods": {"on_each_member's_sign": {"agree": 3, "disagree": 0}, "on_each_pair's_order": {"agree": 1, "disagree": 0, "too_close_to_tell": 2}}, "PBEsol against r²SCAN+rVV10": {"on_each_member's_sign": {"agree": 3, "disagree": 0}, "on_each_pair's_order": {"agree": 1, "disagree": 0, "too_close_to_tell": 2}, "mean_difference": 11.1, "mean_absolute_difference_as_percent_of_the_mean_size": 12.7, "mean_absolute_difference_in_changes_between_members_as_percent_of_their_mean_size": null}, "RPBE against r²SCAN+rVV10": {"on_each_member's_sign": {"agree": 3, "disagree": 0}, "on_each_pair's_order": {"agree": 1, "disagree": 0, "too_close_to_tell": 2}, "mean_difference": -26.0, "mean_absolute_difference_as_percent_of_the_mean_size": 29.8, "mean_absolute_difference_in_changes_between_members_as_percent_of_their_mean_size": null}, "LDA against r²SCAN+rVV10": {"on_each_member's_sign": {"agree": 3, "disagree": 0}, "on_each_pair's_order": {"agree": 1, "disagree": 0, "too_close_to_tell": 2}, "mean_difference": 14.7, "mean_absolute_difference_as_percent_of_the_mean_size": 16.9, "mean_absolute_difference_in_changes_between_members_as_percent_of_their_mean_size": null}}}, {"quantity": "the step's dipole, in debye for each period, with its lowest ending and the chemical potentials midway", "methods_and_checks": ["Single points in VASP on PBEsol's structures, each stretched to the method's own bulk lattice, at 0 K and with no reconstruction. The slabs are about 18 Å thick, with 0.3 eV of smearing. The method missed our check against 13 measured step energies: r²SCAN+rVV10 was within 20% on Cu, Ag, Pt and Pb, but far off on TiN(111) and Nb(110). Its dipoles were 28% and 76% under two measured ones."], "members": [{"member": "5.9 Å, on (2 1 -1)", "r²SCAN+rVV10": -0.269, "PBEsol": -0.185, "RPBE": -0.217, "LDA": -0.175}, {"member": "9.8 Å, on (3 2 -1)", "r²SCAN+rVV10": -0.265, "PBEsol": -0.171, "RPBE": -0.209, "LDA": -0.155}, {"member": "13.7 Å, on (4 3 -1)", "r²SCAN+rVV10": -0.246, "PBEsol": -0.159, "RPBE": -0.195, "LDA": -0.146}], "agreement": {"margin": 0.02, "all methods": {"on_each_member's_sign": {"agree": 3, "disagree": 0}, "on_each_pair's_order": {"agree": 1, "disagree": 0, "too_close_to_tell": 2}}, "PBEsol against r²SCAN+rVV10": {"on_each_member's_sign": {"agree": 3, "disagree": 0}, "on_each_pair's_order": {"agree": 1, "disagree": 0, "too_close_to_tell": 2}, "mean_difference": 0.0883, "mean_absolute_difference_as_percent_of_the_mean_size": 34.0, "mean_absolute_difference_in_changes_between_members_as_percent_of_their_mean_size": null}, "RPBE against r²SCAN+rVV10": {"on_each_member's_sign": {"agree": 3, "disagree": 0}, "on_each_pair's_order": {"agree": 1, "disagree": 0, "too_close_to_tell": 2}, "mean_difference": 0.053, "mean_absolute_difference_as_percent_of_the_mean_size": 20.4, "mean_absolute_difference_in_changes_between_members_as_percent_of_their_mean_size": null}, "LDA against r²SCAN+rVV10": {"on_each_member's_sign": {"agree": 3, "disagree": 0}, "on_each_pair's_order": {"agree": 1, "disagree": 0, "too_close_to_tell": 2}, "mean_difference": 0.101, "mean_absolute_difference_as_percent_of_the_mean_size": 39.0, "mean_absolute_difference_in_changes_between_members_as_percent_of_their_mean_size": null}}}]}